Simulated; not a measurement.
{"formula": "MgZr3Rh2", "space_group": "P4mm", "property": "plasma frequency and Fermi velocity", "method": {"name": "r²SCAN", "program": "The DFT code and BoltzTraP2 26.3.1", "known_error": "In our tests on 28 metals, its plasma frequencies missed the measured ones by 13% in the median and were mostly too high, most of all in the magnets Fe and FeSn, at 1.7 and 2.6 times the measured."}, "notes": ["BoltzTraP2 interpolated the bands from 1125 irreducible k-points. The sums over the Fermi surface are at 300 K, without spin–orbit coupling. The plasma frequency is Drude's, unscreened. All electrons are taken to have one mean free path λ, which isn't calculated. Correlations that make electrons heavier are left out.", "These are the figures of the magnetic order that is given, and can change much with that order.", "The remaining notes are on the crystal's structure and ground state.", "r²SCAN can give a metal moments that are too large, or that the real one lacks, and can choose the wrong order."], "caution": "The crystal's structure or ground state is in some doubt; see the notes after the results.", "values": {"plasma_frequency_eV": 2.77, "rms_fermi_velocity_1e5_m_per_s": 3.25, "resistivity_times_mean_free_path_1e-16_ohm_m2": 22.1, "lowest_plasma_frequency_eV": 2.06, "highest_plasma_frequency_eV": 3.06, "resistivity_times_mean_free_path_along_best_axis_1e-16_ohm_m2": 18.5, "resistivity_times_mean_free_path_along_worst_axis_1e-16_ohm_m2": 36.2, "spin_polarisation_of_current_percent": -3}, "structure": {"cell": {"a": 3.272, "c": 10.574}, "sites": [["Mg", "1a", 0, 0, 0], ["Zr", "1a", 0, 0, 0.2897], ["Zr", "1b", 0.5, 0.5, 0.4849], ["Zr", "1b", 0.5, 0.5, 0.7955], ["Rh", "1a", 0, 0, 0.6417], ["Rh", "1b", 0.5, 0.5, 0.1475]], "relaxed_in": "r²SCAN", "starting_structure": "a calculated one from the Open Quantum Materials Database"}, "ground_state": {"method": "r²SCAN", "program": "dft", "energy_above_hull_meV_per_atom": 75, "magnetic_order": "ferromagnetic", "kind_of_order_is_decided_in_this_method": false}, "notes_on_the_results": {"notes": ["The plasma frequency is 3.06 eV in the ab plane and 2.06 along c, with a root mean square of 2.77.", "The resistivity times λ is 18.5 × 10⁻¹⁶ Ω m² in the ab plane and 36.2 along c, with a harmonic mean of 22.1.", "The mean plasma frequency is 1.92 eV for the majority spin and 1.99 eV for the minority spin, which add in squares. In these sums the two spins have 0.27 and 0.26 states per eV and atom, with root-mean-square velocities of 3.17 and 3.33 × 10⁵ m/s. With one relaxation time, the current's spin polarisation is 3%, in favour of the minority spin.", "The remaining notes are on the crystal's structure and ground state.", "The magnetic order is undecided, since the lowest states are too close to rank with confidence."]}, "run_times": {"this_property": ["r²SCAN single point with band energies, 8 runs (6 atoms, 968 k-points, spin-polarised): from 15 s (bands at 72 k-points) to 28 s (bands at 562 k-points) on 16 vCPUs (AMD EPYC), summing to 2.9 min.", "BoltzTraP2, band interpolation and Boltzmann transport, 4 runs (6 atoms, 13 bands): from 5 s (72 irreducible k-points) to 14 s (1,125 irreducible k-points) on 4 vCPUs (AMD EPYC), summing to 31 s.", "Together these used 49 vCPU-minutes."]}}